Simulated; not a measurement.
{"formula": "K2PmDySe4", "space_group": "P2/m", "property": "orbital make-up of the electronic states", "method": {"name": "r²SCAN+rVV10, with Löwdin's projections of the states", "program": "our DFT code", "known_error": "In our tests on 61 crystals, our DFT code and VASP agreed within 0.05 eV on a centre and 1 point on a share nine times in ten, but another choice of orbitals often changes a share by 10 to 60% of itself, and typically moves a centre by 0.1 eV, or by 0.3 for an early metal's d and 0.7 for a metal's p."}, "notes": ["Our DFT code projects the states on free atoms' orbitals, made orthogonal by Löwdin's method, and our own script averages over energy, so counts and shares are approximate.", "A shell's centre is the mean energy of the middle 80% of its filled states, over all its element's atoms, and its marks are the means around their 10% and 90% points. Its count includes its share of the bonds, so a formally empty shell has one too.", "Energies are from the valence-band top, and states are counted down to −17 eV. A shell may have gaps between its marks, so its centre is a mean and needn't be a level. Weight in a distant band can pull a mark far out, and the centre too.", "The shares of the highest filled and the lowest empty state are means over any states that are degenerate with them. Those within 0.3 eV can differ, since a flatter band nearby can outweigh that state.", "The rest of the states lies in shells that aren't named, such as most elements' outer s, or in no orbital, as between the atoms. Most metals' empty p shells aren't projected on, so their neighbours' counts and shares take in part of that weight.", "The d shells of Pm and Dy are wide enough to take in part of the neighbours' states, so their weight in the filled states can be too high.", "These states are calculated without spin–orbit coupling, which would split Se 4p.", "The remaining notes are on the crystal's structure and ground state.", "Pm and Dy are calculated as trivalent, with their 4f electrons held in the core, so those moments and levels are left out. Their PAW files are pslibrary's, regenerated with an added f projector that was set by agreement with VASP.", "The gap in r²SCAN+rVV10 is usually too narrow, but the 4f levels that are left out, above all Pr's and Tb's, can really lie inside a wide gap, and make the real one narrower still."], "structure": {"cell": {"a": 7.317, "b": 4.224, "c": 7.944, "beta": 107.87}, "sites": [["K", "1a", 0, 0, 0], ["K", "1e", 0.5, 0.5, 0], ["Pm", "1f", 0, 0.5, 0.5], ["Dy", "1g", 0.5, 0, 0.5], ["Se", "2m", 0.2433, 0, 0.7116], ["Se", "2n", 0.2697, 0.5, 0.2913]], "relaxed_in": "r²SCAN+rVV10", "starting_structure": "a calculated one from the Alexandria database"}, "values": {"filled_shells": {"K 3p": {"electrons_per_atom": 6.0, "centre_eV": -13.1, "lower_mark_eV": -13.3, "upper_mark_eV": -12.8}, "Pm 5d": {"electrons_per_atom": 1.8, "centre_eV": null, "lower_mark_eV": null, "upper_mark_eV": -1.2}, "Dy 5d": {"electrons_per_atom": 1.8, "centre_eV": null, "lower_mark_eV": null, "upper_mark_eV": -1.2}, "Se 4p": {"electrons_per_atom": 4.9, "centre_eV": -1.5, "lower_mark_eV": -2.6, "upper_mark_eV": -0.6}}, "shares_within_0.3_eV_of_the_valence_band_top_percent": {"Se 4p": 95, "Pm 5d": 1, "Dy 5d": 1, "the rest": 2}, "shares_within_0.3_eV_of_the_conduction_band_bottom_percent": {"Pm 5d": 44, "Dy 5d": 33, "Se 4p": 9, "the rest": 15}, "shares_of_the_highest_filled_state_percent": {"Se 4p": 99, "the rest": 1}, "shares_of_the_lowest_empty_state_percent": {"Dy 5d": 40, "Pm 5d": 38, "Se 4p": 7, "the rest": 15}}, "ground_state": {"method": "r²SCAN+rVV10", "program": "our DFT code", "energy_above_hull_meV_per_atom": 3, "magnetic_order_without_4f_moments": "none"}, "notes_on_the_results": {"notes": ["Part of Pm 5d lies far down, among the s bands, which pull its lower mark down to −10.0 eV, and can pull its centre too, which comes out at −2.50 eV, so neither is given as a value.", "Part of Dy 5d lies far down, among the s bands, which pull its lower mark down to −10.6 eV, and can pull its centre too, which comes out at −2.60 eV, so neither is given as a value.", "The highest energy at which K 3p holds most of the states is −12.94 eV, and the next band begins 0.80 eV above that."]}, "run_times": {"this_property": ["Our DFT code, r²SCAN+rVV10 single point with density of states (8 atoms, 96 k-points, 832-point k-mesh for the density of states): 38 s on 16 vCPUs (Intel Xeon)."]}}